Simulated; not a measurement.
{"formula": "Li4MnFe3(BO3)4", "space_group": "P1", "property": "magnetic ground state among collinear orders", "method": {"name": "r²SCAN+U (U = 1.7 eV on Mn and 2.5 eV on Fe)", "program": "dft", "known_error": "On oxides and halides with a U in our tests, it told rightly whether a magnet has a net moment or is an antiferromagnet in 158 of 184, missed measured ordered moments by 0.3 μB on average, and gave an order to 10 of 11 that really have none. Its competing phases and elements may have used any of our builds. Put on one zero, their energies agreed within 0.13 meV per atom in nine of ten, but about one magnetic run in fifty ended in another state."}, "notes": ["The moments are spins alone, and a site's is that within a sphere whose radius is about 0.4 of its atom's shortest bond.", "A label such as Fe1 counts that element's sites, in the structure's order.", "In our tests on oxides, the gap in r²SCAN with a U missed measured ones by 0.5 eV on average, and was about as often too wide as too narrow."], "caution": "Some of these results are doubtful; see the notes after them.", "values": {"magnetic_order": "antiferromagnetic", "kind_of_order_is_decided_in_this_method": true, "net_moment_μB_per_formula_unit": 0.0, "site_moments_μB": {"Mn": [4.12, -4.12], "Fe1": [3.35, -3.35], "Fe2": [3.34, -3.34], "Fe3": [3.37, -3.37], "O1": [0.04, -0.04], "O2": [0.04, -0.04], "O3": [0.05, -0.05], "O4": [0.04, -0.04], "O6": [0.04, -0.04], "O7": [0.04, -0.04], "O8": [0.05, -0.05], "O9": [0.04, -0.04], "O10": [0.04, -0.04], "O11": [0.04, -0.04], "O12": [0.03, -0.03]}, "list_of_orders": [{"order": "the ground state's order (spins opposed in none of the Fe2–Fe3 pairs at 3.09 Å, none of the Fe1–Fe2 pairs at 3.12 Å, none of the Fe3–Mn pairs at 3.15 Å, all of the Fe1–Fe2 pairs at 4.14 Å and none of the Fe3–Mn pairs at 4.20 Å)", "energy_meV_per_magnetic_atom": -3.3}, {"order": "spins opposed in none of the Fe2–Fe3 pairs at 3.09 Å, none of the Fe1–Fe2 pairs at 3.12 Å, none of the Fe3–Mn pairs at 3.15 Å, none of the Fe1–Fe2 pairs at 4.14 Å and all of the Fe3–Mn pairs at 4.20 Å", "energy_meV_per_magnetic_atom": -3.2}, {"order": "spins opposed in none of the Fe2–Fe3 pairs at 3.09 Å, none of the Fe1–Fe2 pairs at 3.12 Å, none of the Fe3–Mn pairs at 3.15 Å, all of the Fe1–Fe2 pairs at 4.14 Å and all of the Fe3–Mn pairs at 4.20 Å", "energy_meV_per_magnetic_atom": -2.9}, {"order": "spins opposed in all of the Fe2–Fe3 pairs at 3.09 Å, none of the Fe1–Fe2 pairs at 3.12 Å, none of the Fe3–Mn pairs at 3.15 Å, all of the Fe1–Fe2 pairs at 4.14 Å and none of the Fe3–Mn pairs at 4.20 Å", "energy_meV_per_magnetic_atom": -1.6}, {"order": "parallel spins", "energy_meV_per_magnetic_atom": 0}, {"order": "Fe opposed to Mn (spins opposed in none of the Fe2–Fe3 pairs at 3.09 Å, none of the Fe1–Fe2 pairs at 3.12 Å, all of the Fe3–Mn pairs at 3.15 Å, none of the Fe1–Fe2 pairs at 4.14 Å and all of the Fe3–Mn pairs at 4.20 Å)", "energy_meV_per_magnetic_atom": 3.1}]}, "structure": {"cell": {"a": 5.166, "b": 5.158, "c": 10.193, "alpha": 90.54, "beta": 90.74, "gamma": 119.95}, "sites": [["Li", "1a", 0, 0, 0], ["Li", "1a", 0.0129, 0.9886, 0.498], ["Li", "1a", 0.3235, 0.3314, 0.2509], ["Li", "1a", 0.34, 0.3068, 0.7508], ["Mn", "1a", 0.3337, 0.6582, 0.9684], ["Fe", "1a", 0.671, 0.9727, 0.716], ["Fe", "1a", 0.6614, 0.3241, 0.4699], ["Fe", "1a", 0.9826, 0.6543, 0.219], ["B", "1a", 0.3355, 0.6599, 0.4601], ["B", "1a", 0.6669, 0.9919, 0.2125], ["B", "1a", 0.6667, 0.3199, 0.9593], ["B", "1a", 1.0014, 0.6515, 0.7089], ["O", "1a", 0.0264, 0.9293, 0.6947], ["O", "1a", 0.0852, 0.6831, 0.4327], ["O", "1a", 0.2476, 0.6305, 0.7468], ["O", "1a", 0.3166, 0.3844, 0.4469], ["O", "1a", 0.3893, 0.2918, 0.9447], ["O", "1a", 0.4111, 0.7218, 0.1844], ["O", "1a", 0.6028, 0.9083, 0.4985], ["O", "1a", 0.6455, 0.2384, 0.2504], ["O", "1a", 0.7028, 0.0765, 0.9296], ["O", "1a", 0.7292, 0.3961, 0.6825], ["O", "1a", 0.9091, 0.5874, 0.0016], ["O", "1a", 0.9443, 0.0174, 0.1985]], "relaxed_in": "r²SCAN+U (U = 1.7 eV on Mn and 2.5 eV on Fe)", "starting_structure": "a calculated one from the Materials Project"}, "ground_state": {"method": "r²SCAN+U", "program": "dft", "energy_above_hull_meV_per_atom": 2}, "notes_on_the_results": {"notes": ["By their coarse meshes of k-points, the list's energies can be several meV off.", "The lowest calculated mixture of competing phases rests on the fitted energy of Fe, with which that metal's compounds are usually off by 0.1 eV for each of its atoms, and seldom by over 0.3. Alloys and other metal-rich compounds of Fe are left out in r²SCAN+U, and one of them might lower the mixture.", "Spins are parallel out to 3.15 Å, and opposed in all of the Fe1–Fe2 pairs at 4.14 Å and in none of the Fe3–Mn pairs at 4.20 Å. The spins form alternating (011) layers, 4.1 Å apart.", "This is the lowest state found from 32 collinear starts. The list's distances and energies, per Mn or Fe atom, are from rougher runs with fewer k-points, on the structure relaxed from parallel spins. With the full k-points, and relaxed only where that promised a gain, this state lies 3.3 meV per Mn or Fe atom below parallel spins. Relaxing this order promised next to no gain, so its structure is the one to which the parallel start relaxed. The list leaves out further states, from −1.9 up.", "The electrons with a U may settle in several states, and this is the lowest that a search found in this cell."]}}